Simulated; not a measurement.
{"formula": "ScTe3", "space_group": "P2_1/m", "property": "relaxed structure and formation energy", "method": {"name": "r²SCAN+rVV10", "program": "dft", "known_error": "On layered crystals in our tests, it missed measured formation enthalpies by 0.08 eV per atom and volumes by 1.9% on average. Its competing phases and elements may have used any of our builds. Put on one zero, their energies agreed within 0.13 meV per atom in nine of ten, but about one magnetic run in fifty ended in another state."}, "notes": ["A learned potential took the relaxation's first steps, and DFT finished it. No distortion of lower symmetry was looked for, except any that an order of spins or orbitals brings, so the crystal may be unstable against one.", "The values with spin–orbit coupling rest on a further run, with no atom moved. All the others leave it out.", "The hull is built from a list of measured and predicted phases of these elements, in the same method. Most of those were relaxed by a learned potential and then loosely by DFT, which in a few left the potential's cell as it was.", "In our tests the cohesive energies of 22 transition metals missed by 0.4 eV per atom on average, and a compound carries its elements' errors in proportion.", "The states at the Fermi level are averaged over about 0.1 eV.", "A label such as Te1 counts that element's sites, in the structure's order.", "The formation energy is relative to hcp Sc (ferromagnetic in r²SCAN+rVV10, unlike the real metal; the moments lower that metal by about 40 meV per Sc atom) and trigonal Te."], "values": {"formation_energy_eV_per_atom": -0.802, "energy_above_hull_meV_per_atom": 99, "cohesive_energy_eV_per_atom": 3.73, "band_gap_eV": 0.0, "states_at_fermi_level_per_eV_per_atom": 0.29, "unenhanced_sommerfeld_coefficient_mJ_per_K2_per_mol_of_atoms": 0.69, "density_g_per_cm3": 5.94, "volume_Å3_per_atom": 29.9, "magnetic_order": "none", "formation_energy_with_spin_orbit_eV_per_atom": -0.803, "band_gap_with_spin_orbit_eV": 0.0, "states_at_fermi_level_with_spin_orbit_per_eV_per_atom": 0.3, "dimensions_of_bonding": 2, "is_polar": false, "nearest_neighbours_Å": {"Te–Te": 2.72, "Sc–Te": 2.91}, "neighbours": {"Sc": "8 Te at 2.91 to 3.22 Å", "Te1": "1 Te at 2.72 Å and 2 Sc at 2.97 Å", "Te2": "1 Te at 2.72 Å and 2 Sc at 3.06 Å", "Te3": "4 Sc (2 at 2.91, 1 at 3.12 and 1 at 3.22 Å)"}, "shortest_distances_of_other_pairs_Å": {"Sc–Sc": 3.76}, "lowest_mixture_of_other_formulas": [{"formula": "Sc2Te3", "space_group": "Fddd", "share_of_atoms": 0.625, "formation_energy_eV_per_atom": -1.442, "structure_is_from": "the Materials Project"}, {"formula": "Te", "share_of_atoms": 0.375}], "energy_above_that_mixture_meV_per_atom": 99}, "structure": {"cell": {"a": 5.986, "b": 3.756, "c": 10.731, "beta": 97.5}, "sites": [["Sc", "2e", 0.2166, 0.25, 0.3465], ["Te", "2e", 0.0683, 0.25, 0.8199], ["Te", "2e", 0.6233, 0.25, 0.8482], ["Te", "2e", 0.7303, 0.25, 0.4445]], "relaxed_in": "r²SCAN+rVV10", "before_relaxation": {"source": "a calculated one from the Alexandria database", "space_group": "P2_1/m", "cell": {"a": 5.922, "b": 3.781, "c": 11.286, "beta": 97.17}, "sites": [["Sc", "2e", 0.2157, 0.25, 0.3506], ["Te", "2e", 0.0768, 0.25, 0.8035], ["Te", "2e", 0.6223, 0.25, 0.8399], ["Te", "2e", 0.7316, 0.25, 0.4487]]}}, "notes_on_the_results": {"notes": ["Through its 8 Te, Sc shares faces with 2 Sc, edges with 4 Sc, and corners with 2 Sc.", "The strongest bonds, judged by their lengths, form layers, and the shortest contact between those is Te–Te at 4.19 Å.", "Another structure of this formula, one built by analogy with a form of LuTe₃, in space group Cmcm, lies 10 meV per atom below the crystal. That structure has a formation energy of −0.812 eV per atom and 28.1 Å³ per atom, and is listed with 8 atoms in its primitive cell. On its own mesh of k-points, that structure's gap is zero in r²SCAN+rVV10.", "No lower state came from starting with parallel spins.", "Its electrons could fill whole bands, but these overlap the next by at least 1.85 eV."]}, "run_times": {"relaxation_and_ground_state": ["The learned potential PET-MAD, first guess at the structure, which DFT may not use (8 atoms): 14 s on 4 vCPUs (Intel Xeon).", "r²SCAN+rVV10 single point, 3 runs (8 atoms): from 11 s (144 k-points, spin-polarised, light settings) to 17 s (36 k-points, spin-polarised) on 4 vCPUs, summing to 42 s.", "r²SCAN+rVV10 single point (8 atoms, 144 k-points, spin-polarised, light settings): 6 s on 16 vCPUs (AMD EPYC).", "r²SCAN+rVV10 relaxation, 2 runs (8 atoms): 80 s (168 k-points, 9 steps) and 2.3 min (396 k-points, 8 steps) on 4 vCPUs (Intel Xeon Platinum 8488C).", "r²SCAN+rVV10 single point with band energies (8 atoms, 192 k-points, bands at 284 k-points): 64 s on 4 vCPUs (Intel Xeon Platinum 8259CL).", "r²SCAN+rVV10 single point with density of states (8 atoms, 80 k-points, 640-point k-mesh for the density of states): 34 s on 4 vCPUs (Intel Xeon).", "r²SCAN+rVV10+SOC single point with density of states (8 atoms, 80 k-points, 640-point k-mesh for the density of states): 33 s on 16 vCPUs (AMD EPYC).", "Together these used 35 vCPU-minutes."]}}